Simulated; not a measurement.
{"formula": "Sc2Zn15In2", "space_group": "R-3m", "property": "relaxed structure and formation energy", "method": {"name": "r²SCAN", "program": "dft", "known_error": "On alloys and other crystals with few anions or none in our tests, it missed measured formation enthalpies by 0.05 eV per atom and volumes by 1.5% on average. Its competing phases and elements may have used any of our builds. Put on one zero, their energies agreed within 0.13 meV per atom in nine of ten, but about one magnetic run in fifty ended in another state."}, "notes": ["A learned potential took the relaxation's first steps, and DFT finished it. No distortion of lower symmetry was looked for, except any that an order of spins or orbitals brings, so the crystal may be unstable against one.", "The hull is built from a list of measured and predicted phases of these elements, in the same method. Most of those were relaxed by a learned potential and then loosely by DFT, which in a few left the potential's cell as it was.", "In our tests the cohesive energies of 22 transition metals missed by 0.4 eV per atom on average, and a compound carries its elements' errors in proportion.", "The states at the Fermi level are averaged over about 0.1 eV.", "A label such as Zn1 counts that element's sites, in the structure's order.", "The formation energy is relative to hcp Sc (ferromagnetic in r²SCAN, unlike the real metal; the moments lower that metal by about 40 meV per Sc atom), hcp Zn and tetragonal In.", "Our list of phases has no other structure of this formula, so none was compared."], "values": {"formation_energy_eV_per_atom": -0.17, "energy_above_hull_meV_per_atom": 38, "cohesive_energy_eV_per_atom": 2.01, "band_gap_eV": 0.0, "states_at_fermi_level_per_eV_per_atom": 0.23, "unenhanced_sommerfeld_coefficient_mJ_per_K2_per_mol_of_atoms": 0.54, "density_g_per_cm3": 7.15, "volume_Å3_per_atom": 15.9, "magnetic_order": "none", "dimensions_of_bonding": 3, "is_polar": false, "nearest_neighbours_Å": {"Zn–Zn": 2.47, "Zn–In": 2.71, "Sc–Zn": 3.07}, "neighbours": {"Sc": "18 Zn at 3.07 to 3.52 Å and 1 In at 3.07 Å", "Zn1": "8 Zn (4 at 2.59 and 4 at 2.68 Å), 2 In at 2.71 Å and 2 Sc at 3.48 Å [icosahedron]", "Zn2": "9 Zn (8 at 2.59 to 2.88 and 1 at 3.24 Å), 2 Sc at 3.07 Å and 2 In at 3.20 Å", "Zn3": "8 Zn at 2.47 to 2.69 Å, 1 In at 2.88 Å and 3 Sc (1 at 3.09, 1 at 3.23 and 1 at 3.52 Å) [distorted icosahedron]", "In": "12 Zn (3 at 2.71, 3 at 2.88 and 6 at 3.20 Å), 1 In at 2.77 Å and 1 Sc at 3.07 Å"}, "shortest_distances_of_other_pairs_Å": {"Sc–Sc": 3.99}, "lowest_mixture_of_other_formulas": [{"formula": "Sc2Zn17", "space_group": "R-3m", "share_of_atoms": 0.882, "formation_energy_eV_per_atom": -0.212, "structure_is_by_analogy": true}, {"formula": "Sc2In9", "space_group": "P-3m1", "share_of_atoms": 0.068, "formation_energy_eV_per_atom": -0.297, "structure_is_from": "our own calculations"}, {"formula": "In", "share_of_atoms": 0.05}], "energy_above_that_mixture_meV_per_atom": 38}, "structure": {"cell": {"a": 9.009, "c": 12.895}, "sites": [["Sc", "6c", 0, 0, 0.3455], ["Zn", "9d", 0.5, 0, 0.5], ["Zn", "18f", 0.3202, 0, 0], ["Zn", "18h", 0.1574, 0.8426, 0.4915], ["In", "6c", 0, 0, 0.1075]], "relaxed_in": "r²SCAN", "before_relaxation": {"source": "a guess, made by putting other elements into a known structure and scaling its cell", "space_group": "R-3m", "cell": {"a": 9.075, "c": 13.196}, "sites": [["Sc", "6c", 0, 0, 0.335], ["Zn", "9d", 0.5, 0, 0.5], ["Zn", "18f", 0.3089, 0, 0], ["Zn", "18h", 0.1603, 0.8397, 0.4871], ["In", "6c", 0, 0, 0.1009]]}}, "notes_on_the_results": {"notes": ["No lower state came from starting with parallel or opposed spins.", "Its electrons could fill whole bands, but these overlap the next by at least 0.93 eV."]}, "run_times": {"relaxation_and_ground_state": ["The learned potential PET-MAD, first guess at the structure, which DFT may not use (19 atoms): 13 s on 4 vCPUs (AMD EPYC).", "r²SCAN single point, 3 runs (19 atoms): from 19 s (128 k-points, light settings) to 24 s (112 k-points, light settings) on 4 vCPUs (Intel Xeon), summing to 66 s.", "r²SCAN single point, 9 runs: from 6 s (19 atoms, 400 k-points) to 58 s (38 atoms, 64 k-points, spin-polarised, light settings) on 16 vCPUs, summing to 3.0 min.", "r²SCAN relaxation (19 atoms, 175 k-points, 5 steps): 34 s on 16 vCPUs (Intel Xeon).", "r²SCAN single point with band energies (19 atoms, 175 k-points, bands at 98 k-points): 34 s on 16 vCPUs (Intel Xeon).", "Together these used 72 vCPU-minutes."]}}